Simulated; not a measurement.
{"formula": "KGaI4", "space_group": "P2_1/c", "property": "relaxed structure and formation energy", "method": {"name": "r²SCAN+rVV10", "program": "our DFT code"}, "notes": ["A learned potential took the relaxation's first steps, and DFT finished it. No distortion of lower symmetry was looked for, except any that an order of spins or orbitals brings, so the crystal may be unstable against one.", "The values with spin–orbit coupling rest on a further run, with no atom moved. All the others leave it out. In our tests on six compounds, our DFT code and VASP differed by 0.01 eV per atom on average in the coupling's effect on the formation energy.", "The hull is built from a list of measured and predicted phases of these elements, in the same method. Most of those were relaxed by a learned potential and then loosely by DFT, which in a few left the potential's cell as it was.", "A label such as I1 counts that element's sites, in the structure's order.", "The formation energy is relative to bcc K, α-Ga and solid I₂.", "Our list of phases has no other structure of this formula, so none was compared.", "The gap of a halide in r²SCAN+rVV10 is typically 25 to 35% too narrow, by our tests.", "With spin–orbit coupling a gap in r²SCAN+rVV10 is usually too narrow, so it needn't be nearer the real one than the gap without."], "caution": "Some of these results are doubtful; see the notes after them.", "structure": {"cell": {"a": 8.053, "b": 7.803, "c": 16.067, "beta": 96.56}, "sites": [["K", "4e", 0.2403, -0.0055, 0.1419], ["Ga", "4e", 0.2578, 0.6393, 0.3613], ["I", "4e", 0.0798, 0.7335, 0.9689], ["I", "4e", 0.0758, 0.6026, 0.2202], ["I", "4e", 0.3626, 0.1567, 0.912], ["I", "4e", 0.4933, 0.6484, 0.8398]], "relaxed_in": "r²SCAN+rVV10", "before_relaxation": {"source": "a measured one from the Crystallography Open Database", "space_group": "P2_1/c", "cell": {"a": 8.347, "b": 7.814, "c": 16.078, "beta": 95.9}, "sites": [["K", "4e", 0.2427, 0.0068, 0.1409], ["Ga", "4e", 0.257, 0.6428, 0.3613], ["I", "4e", 0.084, 0.7342, 0.9688], ["I", "4e", 0.0849, 0.6078, 0.2215], ["I", "4e", 0.3595, 0.15, 0.9099], ["I", "4e", 0.4827, 0.6465, 0.8415]]}}, "values": {"formation_energy_eV_per_atom": -0.978, "energy_above_hull_meV_per_atom": 0, "cohesive_energy_eV_per_atom": 2.61, "band_gap_eV": 2.89, "gap_is_direct": false, "least_direct_gap_eV": 2.99, "density_g_per_cm3": 4.08, "volume_Å3_per_atom": 41.79, "magnetic_order": "none", "formation_energy_with_spin_orbit_eV_per_atom": -0.965, "band_gap_with_spin_orbit_eV": 2.72, "least_direct_gap_with_spin_orbit_eV": 2.82, "dimensions_of_bonding": 3, "is_polar": false, "nearest_neighbours_Å": {"Ga–I": 2.56, "K–I": 3.51}, "neighbours": {"K": "8 I at 3.51 to 4.13 Å", "Ga": "4 I (1 at 2.56 and 3 at 2.57 Å) [GaI₄ tetrahedron]", "I1": "1 Ga at 2.57 Å and 2 K at 3.57 and 3.64 Å", "I2": "1 Ga at 2.57 Å and 2 K at 3.62 and 3.66 Å", "I3": "1 Ga at 2.56 Å and 2 K at 3.60 and 4.13 Å", "I4": "1 Ga at 2.57 Å and 2 K at 3.51 and 3.74 Å"}, "lowest_mixture_of_other_formulas": [{"formula": "GaI3", "space_group": "P2_1/c", "share_of_atoms": 0.667, "formation_energy_eV_per_atom": -0.543, "structure_is_from": "the Materials Project"}, {"formula": "KI", "space_group": "Fm-3m", "share_of_atoms": 0.333, "formation_energy_eV_per_atom": -1.693, "structure_is_from": "the Materials Project"}], "energy_above_that_mixture_meV_per_atom": -51}, "measured": ["Measured at an unlisted temperature: a = 8.347 Å, b = 7.814 Å, c = 16.078 Å and β = 95.90° (Zeitschrift für Kristallographie 210, 61, 1995; COD 8104008). The relaxed volume is 3.8% smaller. In the measured cell, the relaxed fractional coordinates put every atom within 0.10 Å of its measured place.", "Measured: volume 43.47 Å³/atom (diffraction)."], "notes_on_the_results": {"notes": ["No moments survive from a start with parallel spins.", "The band gap is indirect, from Γ to the zone-boundary point k = (0.5, 0, 0). The least direct gap lies at a point near k = (0.08, 0, −0.08). Here k is in the reciprocal axes of the conventional cell.", "Its band edges weren't searched for again with spin–orbit coupling, so its gap with that may be too wide."], "on_the_method": {"known_error": "On compounds with a large volume per atom in our tests, it missed measured formation enthalpies by 0.06 eV per atom and volumes by 1.7% on average. Its competing phases and elements may have used any of our builds. Put on one zero, their energies agreed within 0.13 meV per atom in nine of ten, but about one magnetic run in fifty ended in another state."}}, "run_times": {"relaxation_and_ground_state": ["The learned potential PET-MAD, first guess at the structure, which DFT may not use (24 atoms): 12 s on 4 vCPUs (AMD EPYC).", "Our DFT code, r²SCAN+rVV10 single point (24 atoms, 8 k-points, spin-polarised): 17 s on 16 vCPUs (AMD EPYC).", "Our DFT code, r²SCAN+rVV10 single point (24 atoms, 8 k-points): 28 s on 4 vCPUs (AMD EPYC).", "Our DFT code, r²SCAN+rVV10 relaxation, 2 runs (24 atoms): 20 s (8 k-points, 7 steps) and 23 s (40 k-points, 2 steps) on 16 vCPUs (AMD EPYC).", "Our DFT code, r²SCAN+rVV10 single point with band energies, 3 runs (24 atoms, 12 k-points): from 15 s (bands at 11 k-points) to 33 s (bands at 44 k-points) on 16 vCPUs (AMD EPYC), summing to 73 s.", "Our DFT code, r²SCAN+rVV10+SOC single point with band energies (24 atoms, 8 k-points, bands at 13 k-points): 48 s on 16 vCPUs (AMD EPYC).", "Together these used 51 vCPU-minutes."]}}